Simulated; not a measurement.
{"formula": "LiLa2Pt4Si3", "space_group": "P-4m2", "property": "plasma frequency and Fermi velocity", "method": {"name": "r²SCAN", "program": "The DFT code and BoltzTraP2 26.3.1", "known_error": "In our tests on 28 metals, its plasma frequencies missed the measured ones by 13% in the median and were mostly too high, most of all in the magnets Fe and FeSn, at 1.7 and 2.6 times the measured."}, "notes": ["BoltzTraP2 interpolated the bands from 288 irreducible k-points. The sums over the Fermi surface are at 300 K, without spin–orbit coupling. The plasma frequency is Drude's, unscreened. All electrons are taken to have one mean free path λ, which isn't calculated. Correlations that make electrons heavier are left out."], "values": {"plasma_frequency_eV": 3.88, "rms_fermi_velocity_1e5_m_per_s": 4.84, "resistivity_times_mean_free_path_1e-16_ohm_m2": 17.0, "lowest_plasma_frequency_eV": 2.38, "highest_plasma_frequency_eV": 4.44, "resistivity_times_mean_free_path_along_best_axis_1e-16_ohm_m2": 13.1, "resistivity_times_mean_free_path_along_worst_axis_1e-16_ohm_m2": 42.5}, "structure": {"cell": {"a": 4.276, "c": 9.966}, "sites": [["Li", "1a", 0, 0, 0], ["La", "2g", 0, 0.5, 0.2436], ["Pt", "1c", 0.5, 0.5, 0.5], ["Pt", "1d", 0, 0, 0.5], ["Pt", "2g", 0, 0.5, 0.8711], ["Si", "1b", 0.5, 0.5, 0], ["Si", "2g", 0, 0.5, 0.6288]], "relaxed_in": "r²SCAN", "starting_structure": "a calculated one from the Alexandria database"}, "ground_state": {"method": "r²SCAN", "program": "dft", "energy_above_hull_meV_per_atom": 0, "magnetic_order": "none"}, "notes_on_the_results": {"notes": ["The plasma frequency is 4.44 eV in the ab plane and 2.38 along c, with a root mean square of 3.88. On their own k-mesh, these sums have 0.45 states per eV and atom at the Fermi level.", "The resistivity times λ is 13.1 × 10⁻¹⁶ Ω m² in the ab plane and 42.5 along c, with a harmonic mean of 17.0."]}, "run_times": {"this_property": ["r²SCAN single point with band energies (10 atoms, 256 k-points, bands at 50 k-points): 19 s on 4 vCPUs (Intel Xeon).", "r²SCAN single point with band energies, 4 runs (10 atoms, 256 k-points): from 12 s (bands at 126 k-points) to 24 s (bands at 320 k-points) on 16 vCPUs, summing to 70 s.", "BoltzTraP2, band interpolation and Boltzmann transport, 3 runs (10 atoms, 7 bands): from 4 s (126 irreducible k-points) to 5 s (288 irreducible k-points) on 4 vCPUs (Intel Xeon), summing to 14 s.", "Together these used 21 vCPU-minutes."]}}